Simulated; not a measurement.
{"molecule": "ZrCl3(O2CH)", "what": "The cross section and rate for the ionisation of trichloro(formato)zirconium by electrons, with its polarisability, in the gas", "formula": "CHCl3O2Zr", "ligands": {"O2CH": "formato"}, "about": "Each species is calculated as one molecule in vacuum, in its lowest form found. Molecules are chosen to fill series, and some have never been made.", "series": ["The ions of MCl3(O2CH), in the gas", "The ions of ZrCl3X, in the gas"], "method": {"structure": "The lowest form found of the neutral, a singlet, from starts that the learned potential OrbMol-v2 proposed. It was relaxed in ωB97X-D3(BJ), in PySCF.", "cross_section": "The binary-encounter-Bethe (BEB) model of Kim and Rudd (Phys. Rev. A 50, 3954), a formula with no fitted constant, on the binding and kinetic energies of Hartree–Fock orbitals from PySCF 2.15.1. Those are in def2-TZVP. The level with the largest share (94%) of the orbital that ωB97X-D3(BJ)'s ion lacks is moved to ωB97M-V's vertical ionisation energy, as is any that lies above that, and the others keep Hartree–Fock's energies, which are often too deep. The rates depend strongly on those levels, so they're rougher than the peak. It's the total over all the ions that a collision gives, but leaves out excitation followed by autoionisation. Orbitals of like energies are listed together. Atoms beyond Ne have that basis uncontracted, and SBKJC core potentials, after Huo and Kim (Chem. Phys. Lett. 319, 576). Ionisation from those cores is left out.", "on_G₀W₀'s_levels": "The same sum, on ωB97X-D3(BJ)'s orbitals in that basis, with their binding energies from PySCF's G₀W₀ (density-fitted, by analytic continuation), and with no level moved. Each estimates a band of the photoelectron spectrum, without spin–orbit coupling, though beyond about 20 eV a real band often breaks up into satellites. Levels that DFT puts deeper than 40 eV only keep DFT's energies, and are marked so. A level's make-up is Löwdin's, in the free atoms' orbitals.", "dipole_and_polarisability": "ωB97M-V without its VV10 term, in PySCF, with all electrons in x2c-TZVPPall and diffuse functions. The polarisability is the electronic part alone, from the dipole in small static fields."}, "checks_against_measurements": ["On 1 measured peak cross section of a transition metal's compound, BEB on Hartree–Fock's levels is off by 0.30 Å² (2.0%), but that is too few to judge. BEB on G₀W₀'s levels is off by 9.7%.", "The rates, and the cross sections away from the peak, aren't checked.", "On 23 measured first photoelectron bands of transition metals' compounds (mostly closed shells), G₀W₀ is off by a mean of 0.25 eV (2.6%) and at most 0.7 eV, which passes the limit of 5% that was set beforehand. Their deeper levels aren't checked.", "On 16 measured polarisabilities (of hydrides, halides, three metallocenes and OsO4), ωB97M-V is off by a mean of 0.31 Å³ (3.6%), which passes the limit of 6% that was set beforehand, as do its trends. It had no case like this one, so this counts as unchecked."], "vertical_ionisation_energy_eV": {"ωB97M-V": 11.56, "PBE0-D3(BJ)": 11.15, "r²SCAN-D4": 10.87, "B2GP-PLYP-D3(BJ)": 11.53, "CCSD(T)": 11.61}, "Hartree–Fock_orbitals_[binding_eV,kinetic_eV,electrons]": [[12.5, 23.8, 2, "moved to the ionisation energy"], [12.6, 23.9, 2], [13.0, 23.5, 2], [13.5, 23.6, 4], [13.6, 29.6, 2], [13.8, 33.5, 2], [14.1, 35.6, 2], [14.5, 26.8, 2], [14.7, 44.4, 2], [15.2, 59.7, 2], [15.4, 51.4, 2], [18.6, 46.1, 2], [19.9, 60.7, 2], [21.0, 55.2, 2], [24.2, 50.5, 2], [29.3, 16.1, 6], [37.8, 77.5, 2], [40.7, 66.8, 2], [44.4, 41.2, 6], [71.7, 27.9, 2], [311.5, 436.1, 2], [561.1, 794.4, 4]], "BEB_cross_section_Å²": {"12 eV": 0.047, "15 eV": 1.23, "20 eV": 4.88, "30 eV": 10.1, "50 eV": 14.8, "70 eV": 16.0, "100 eV": 15.9, "200 eV": 12.9, "500 eV": 7.74, "1000 eV": 4.73}, "its_peak": {"eV": 81, "Å²": 16.1}, "BEB_rate_coefficient_for_Maxwellian_electrons_m³_per_s": {"kT = 2 eV": {"value": 1.7e-16, "with_the_methods'_highest_and_lowest_ionisation_energies": [1.7e-16, 2e-16]}, "kT = 3 eV": {"value": 2e-15, "with_the_methods'_highest_and_lowest_ionisation_energies": [1.9e-15, 2.1e-15]}, "kT = 5 eV": {"value": 1.6e-14, "with_the_methods'_highest_and_lowest_ionisation_energies": [1.6e-14, 1.7e-14]}, "kT = 10 eV": {"value": 9.8e-14, "with_the_methods'_highest_and_lowest_ionisation_energies": [9.8e-14, 1e-13]}}, "on_G₀W₀'s_levels": {"G₀W₀_levels_[binding_eV,kinetic_eV,electrons,make-up]": [[11.8, 24.8, 4, "97% Cl 3p"], [12.2, 24.5, 2, "95% Cl 3p"], [12.4, 44.5, 2, "53% Cl 3p, 42% O 2p"], [12.5, 46.5, 2, "55% O 2p, 40% Cl 3p"], [12.6, 26.8, 2, "85% Cl 3p"], [12.7, 29.7, 2, "71% Cl 3p"], [13.0, 30.8, 2, "70% Cl 3p"], [13.3, 45.8, 2, "45% O 2p, 37% Cl 3p"], [13.5, 33.7, 4, "62% Cl 3p"], [13.8, 43.5, 2, "43% O 2p, 33% Cl 3p"], [16.8, 45.7, 2, "59% O 2p, 34% C 2p"], [17.7, 61.7, 2, "70% O 2p"], [18.4, 58.3, 2, "55% O 2p"], [21.6, 48.8, 2, "23% C 2p, 22% O 2p"], [24.6, 16.2, 6, "89% Cl 3s"], [31.9, 79.0, 2, "67% O 2s, 26% C 2p"], [34.8, 68.6, 2, "50% O 2s, 23% C 2s"], [39.2, 40.5, 6, "95% Zr 4p"], [63.1, 27.9, 2, "97% Zr 4s", "DFT's"], [284.7, 435.5, 2, "99% C 1s", "DFT's"], [524.5, 793.8, 4, "100% O 1s", "DFT's"]], "BEB_cross_section_Å²": {"12 eV": 0.0449, "15 eV": 2.12, "20 eV": 6.33, "30 eV": 12.3, "50 eV": 17.3, "70 eV": 18.6, "100 eV": 18.3, "200 eV": 14.7, "500 eV": 8.7, "1000 eV": 5.29}, "its_peak": {"eV": 78, "Å²": 18.6}, "BEB_rate_coefficient_for_Maxwellian_electrons_m³_per_s": {"kT = 2 eV": 2.6e-16, "kT = 3 eV": 2.8e-15, "kT = 5 eV": 2.1e-14, "kT = 10 eV": 1.2e-13}, "agreement": "Its first level, at 11.71 eV, is 1% above ωB97M-V's vertical ionisation energy without its spin–orbit shift. Its peak is 15% above that on Hartree–Fock's levels, and its rate at kT = 3 eV is 41% above theirs."}, "in_ωB97M-V": {"dipole_moment_D": 3.04, "mean_polarisability_Å³": 14.5}, "atoms_in_ωB97X-D3(BJ)_Å": "Zr 0.000 0.000 0.000; Cl 0.537 -2.059 -0.918; Cl -0.833 1.499 -1.559; Cl 2.074 0.898 0.564; O -0.589 0.159 2.082; C -1.741 -0.328 1.848; O -2.029 -0.660 0.670; H -2.461 -0.452 2.665", "run_times": ["ωB97X-D3(BJ) relaxations of a neutral species, with its vibrations, and its single points in four functionals and with spin–orbit coupling, and its ions at that structure, its Hartree–Fock orbitals and its dipole in small fields, in PySCF (8 atoms): 1,034 s on 8 vCPUs (AMD EPYC).", "ωB97X-D3(BJ) single points of a neutral and its cation, with the neutral's Hartree–Fock orbitals and G0W0 levels, in PySCF (8 atoms): 152 s on 8 vCPUs (AMD EPYC)."]}